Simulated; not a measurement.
{"formula": "Sr4MnPdO8", "space_group": "Cmmm", "property": "relaxed structure and formation energy", "method": {"name": "r²SCAN+U (U = 1.7 eV on Mn)", "program": "dft", "known_error": "On oxides and halides with a U in our tests, it missed measured formation enthalpies by 0.03 eV per atom and volumes by 1% on average. Its competing phases and elements may have used any of our builds. Put on one zero, their energies agreed within 0.13 meV per atom in nine of ten, but about one magnetic run in fifty ended in another state."}, "notes": ["A learned potential took the relaxation's first steps, and DFT finished it. No distortion of lower symmetry was looked for, except any that an order of spins or orbitals brings, so the crystal may be unstable against one.", "The hull is built from a list of measured and predicted phases of these elements, in the same method. Most of those were relaxed by a learned potential and then loosely by DFT, which in a few left the potential's cell as it was.", "The energies of the metals with a U, and of O₂, F₂ and Cl₂, each have a shift that is fitted to measured formation enthalpies.", "The states at the Fermi level are averaged over about 0.1 eV.", "A label such as Sr1 counts that element's sites, in the structure's order.", "Our list of phases has no other structure of this formula, so none was compared.", "r²SCAN+U can choose the wrong magnetic order, or give one to a crystal that really has none."], "caution": "Some of these results are doubtful; see the notes after them.", "structure": {"cell": {"a": 5.466, "b": 12.489, "c": 5.468}, "sites": [["Sr", "4i", 0, 0.3557, 0], ["Sr", "4j", 0, 0.1428, 0.5], ["Mn", "2a", 0, 0, 0], ["Pd", "2c", 0.5, 0, 0.5], ["O", "4i", 0, 0.1554, 0], ["O", "4j", 0, 0.3379, 0.5], ["O", "8o", 0.2445, 0, 0.2439]], "relaxed_in": "r²SCAN+U (U = 1.7 eV on Mn)", "before_relaxation": {"source": "a calculated one, made by putting other elements into a structure from the Materials Project or the Crystallography Open Database and relaxing it with the learned potential PET-OMat", "space_group": "Cmmm", "cell": {"a": 5.556, "b": 12.558, "c": 5.557}, "sites": [["Sr", "4i", 0, 0.3559, 0], ["Sr", "4j", 0, 0.1424, 0.5], ["Mn", "2a", 0, 0, 0], ["Pd", "2c", 0.5, 0, 0.5], ["O", "4i", 0, 0.1559, 0], ["O", "4j", 0, 0.337, 0.5], ["O", "8o", 0.2463, 0, 0.2456]]}}, "values": {"formation_energy_eV_per_atom": -2.424, "energy_above_hull_meV_per_atom": 22, "band_gap_eV": 0.0, "states_at_fermi_level_per_eV_per_atom": 0.12, "unenhanced_sommerfeld_coefficient_mJ_per_K2_per_mol_of_atoms": 0.28, "density_g_per_cm3": 5.69, "volume_Å3_per_atom": 13.33, "magnetic_order": "ferromagnetic", "kind_of_order_is_decided_in_this_method": false, "net_moment_μB_per_formula_unit": 3.14, "dimensions_of_bonding": 3, "is_polar": false, "nearest_neighbours_Å": {"Mn–O": 1.89, "Pd–O": 1.98, "Sr–O": 2.44}, "neighbours": {"Sr1 and Sr2": "9 O at 2.44 to 2.74 Å", "Mn": "6 O (4 at 1.89 and 2 at 1.94 Å) [MnO₆ octahedron]", "Pd": "6 O (4 at 1.98 and 2 at 2.02 Å) [PdO₆ octahedron]", "O1": "1 Mn at 1.94 Å and 5 Sr (1 at 2.50 and 4 at 2.74 Å)", "O2": "1 Pd at 2.02 Å and 5 Sr (1 at 2.44 and 4 at 2.74 Å)", "O3": "1 Mn at 1.89 Å, 1 Pd at 1.98 Å (Mn–O–Pd 180°) and 4 Sr (2 at 2.63 and 2 at 2.64 Å)"}, "shortest_distances_of_other_pairs_Å": {"Sr–Pd": 3.26, "Sr–Mn": 3.26, "Sr–Sr": 3.57, "Mn–Pd": 3.87}, "lowest_mixture_of_other_formulas": [{"formula": "Sr7Mn4O15", "space_group": "P2_1/c", "share_of_atoms": 0.464, "formation_energy_eV_per_atom": -2.709, "structure_is_from": "the Materials Project"}, {"formula": "Sr7Pd4O15", "space_group": "Pc", "share_of_atoms": 0.361, "formation_energy_eV_per_atom": -2.07, "structure_is_by_analogy": true}, {"formula": "Sr4PdO6", "space_group": "R-3c", "share_of_atoms": 0.175, "formation_energy_eV_per_atom": -2.522, "structure_is_from": "the Materials Project"}], "energy_above_that_mixture_meV_per_atom": 22}, "notes_on_the_results": {"notes": ["Through its 9 O, Sr1 shares faces with 5 Sr, 2 Mn and 2 Pd, edges with 4 Sr, and corners with 8 Sr and 1 Mn. Through its 9 O, Sr2 shares faces with 5 Sr, 2 Mn and 2 Pd, edges with 4 Sr, and corners with 8 Sr and 1 Pd. Through its 6 O, Mn shares faces with 8 Sr, and corners with 2 Sr and 4 Pd. Through its 6 O, Pd shares faces with 8 Sr, and corners with 2 Sr and 4 Mn.", "The formation energy is relative to fcc Sr (ferromagnetic in r²SCAN, unlike the real metal; the moments lower that metal by about 8 meV per Sr atom), Mn's fitted energy, fcc Pd (ferromagnetic in r²SCAN, unlike the real metal; the moments lower that metal by about 10 meV per Pd atom) and O₂'s fitted energy.", "The magnetic order is undecided, since the lowest states are too close to rank with confidence.", "Occupations of the d shells' natural orbitals, out of 1 for each spin, with U = 1.7 eV on Mn: Mn, majority 0.99 × 3, 0.50, 0.46 and minority 0.33, 0.28, 0.16, 0.15 × 2.", "The electrons with a U may settle in several states, and this is the lowest that a search found in this cell.", "It has no gap, as the valence and conduction bands overlap, by at least 0.25 eV.", "The crystal comes out as a metal with its U, which suits insulators: a U favours moments, and an order of charges or orbitals that would open a gap can be missed."]}, "run_times": {"relaxation_and_ground_state": ["The learned potential PET-OMat, first guess at the structure, which DFT may not use (14 atoms): 9 s on 4 vCPUs (AMD EPYC).", "r²SCAN+U single point, 17 runs (14 atoms, spin-polarised): from 10 s (36 k-points, light settings) to 29 s (144 k-points, light settings) on 4 vCPUs (AMD EPYC), summing to 5.4 min.", "r²SCAN+U single point, 15 runs (spin-polarised): from 11 s (14 atoms, 192 k-points, light settings) to 68 s (56 atoms, 60 k-points, light settings) on 16 vCPUs (AMD EPYC), summing to 5.7 min.", "r²SCAN+U search for the lowest filling of the orbitals, 2 runs (14 atoms, 3×3×3 k-mesh, spin-polarised, light settings): 11 to 13 s each on 4 vCPUs (AMD EPYC).", "r²SCAN+U relaxation (14 atoms, 200 k-points, spin-polarised, 5 steps): 14 s on 16 vCPUs (AMD EPYC).", "r²SCAN+U single point (14 atoms, 144 k-points, light settings): 22 s on 4 vCPUs (AMD EPYC).", "r²SCAN+U single point with band energies, 3 runs (14 atoms, 480 k-points, spin-polarised): from 24 s (bands at 14 k-points) to 41 s (bands at 706 k-points) on 16 vCPUs (AMD EPYC), summing to 97 s.", "Together these used 2.4 vCPU-hours."]}}